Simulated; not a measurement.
{"formula": "W2Cr", "space_group": "Cmcm", "property": "Bader charges", "method": {"name": "r²SCAN, with Bader's analysis of the density", "program": "our DFT code", "known_error": "In our tests on over 100 crystals, our DFT code's and VASP's mean charges of an element differed by 0.01 e in the median, and by about 0.3 e at most, in perchlorates, where our DFT code's match a calculation with all the electrons."}, "notes": ["A Bader charge is not an oxidation state: in a salt it's usually smaller, and in an alloy it also counts how the atoms share the space.", "Our own script averages the atoms' charges, and gives any maximum of the density on a bond between two like atoms of a non-metal or metalloid to those atoms.", "Electrons between the atoms, as in an electride, count as an atom's unless the density has a maximum there.", "The values leave out spin–orbit coupling.", "The remaining notes are on the crystal's structure and ground state.", "r²SCAN puts the magnetic metals Cr, Fe and Co too low in energy beside many of their compounds, so one that has been made can seem unstable, most of all where that element is among its competing phases."], "values": {"mean_charges_e": {"W": -0.15, "Cr": 0.3}, "mean_basin_volumes_Å3": {"W": 16.3, "Cr": 10.9}}, "structure": {"cell": {"a": 3.076, "b": 12.966, "c": 4.358}, "sites": [["W", "4c", 0, 0.0788, 0.25], ["W", "4c", 0, 0.7517, 0.25], ["Cr", "4c", 0, 0.4183, 0.25]], "relaxed_in": "r²SCAN", "starting_structure": "a calculated one from the Alexandria database"}, "ground_state": {"method": "r²SCAN", "program": "our DFT code", "energy_above_hull_meV_per_atom": 144, "magnetic_order": "none"}, "run_times": {"this_property": ["Our DFT code, r²SCAN single point with Bader charges (6 atoms, 1,120 k-points): 50 s on 4 vCPUs (AMD EPYC)."]}}